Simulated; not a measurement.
{"formula": "ScZr2Co", "space_group": "Pnma", "property": "electric field gradients and quadrupole couplings", "method": {"name": "r²SCAN", "program": "dft", "known_error": "In our tests on 74 crystals, 83 quadrupole couplings of various elements lay typically 10% from the measured ones, and within 25% four times in five, though small ones can be far off."}, "notes": ["The gradients are for atoms at rest. Vzz is the tensor's principal value of largest size. A coupling is the size of eQVzz/h, for the isotope's tabulated quadrupole moment Q (Stone, IAEA, INDC(NDS)-0833, 2021).", "The remaining notes are on the crystal's structure and ground state.", "r²SCAN puts the magnetic metals Cr, Fe and Co too low in energy beside many of their compounds, so one that has been made can seem unstable, most of all where that element is among its competing phases."], "caution": "Some of these results are doubtful; see the notes after them.", "values": {"sites": {"Sc": {"Vzz_1e21_V_per_m2": -2.27, "asymmetry": 0.45, "Vzz_axis": "towards a neighbouring Co", "isotope": "45Sc", "quadrupole_coupling_size_MHz": 12.1, "highest_NQR_line_MHz": 2.53}, "Zr": {"Vzz_1e21_V_per_m2": 4.93, "asymmetry": 0.92, "isotope": "91Zr", "quadrupole_coupling_size_MHz": 21.0, "highest_NQR_line_MHz": 5.63}, "Co": {"Vzz_1e21_V_per_m2": 7.49, "asymmetry": 0.21, "isotope": "59Co", "quadrupole_coupling_size_MHz": 76.1, "highest_NQR_line_MHz": 16.2}}}, "structure": {"cell": {"a": 6.201, "b": 9.084, "c": 5.738}, "sites": [["Sc", "4c", 0.0322, 0.25, 0.146], ["Zr", "8d", 0.1711, 0.0638, 0.6806], ["Co", "4c", 0.3872, 0.25, 0.9191]], "relaxed_in": "r²SCAN", "starting_structure": "a calculated one from the Alexandria database"}, "ground_state": {"method": "r²SCAN", "program": "dft", "energy_above_hull_meV_per_atom": 64, "magnetic_order": "none"}, "notes_on_the_results": {"notes": ["At Zr and Co, a coarser mesh of k-points may change the gradient by up to a quarter, or by 0.04 × 10²¹ V/m² where it is small.", "Where the asymmetry is near 1, Vzz's sign and axis say little."]}, "run_times": {"this_property": ["r²SCAN single point with electric field gradients, 2 runs (16 atoms): 17 s (294 k-points) and 20 s (560 k-points) on 16 vCPUs (AMD EPYC)."]}}